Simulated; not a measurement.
{"formula": "Sr6Ni2RuO12", "space_group": "C2/m", "property": "magnetic ground state among collinear orders", "method": {"name": "r²SCAN+U (U = 2.4 eV on Ni)", "program": "dft", "known_error": "On oxides and halides with a U in our tests, it told rightly whether a magnet has a net moment or is an antiferromagnet in 158 of 184, missed measured ordered moments by 0.3 μB on average, and gave an order to 10 of 11 that really have none. Its competing phases and elements may have used one too. Put on one zero, their energies agreed within 0.13 meV per atom in nine of ten, but about one magnetic run in fifty ended in another state."}, "notes": ["The moments are spins alone, and a site's is that within a sphere whose radius is about 0.4 of its atom's shortest bond. That holds only a third to three quarters of a 4d or 5d ion's spin.", "A label such as O1 counts that element's sites, in the structure's order.", "The polarisation is averaged over about 0.1 eV."], "caution": "Some of these results are doubtful; see the notes after them.", "structure": {"cell": {"a": 16.412, "b": 5.445, "c": 6.787, "beta": 113.7}, "sites": [["Sr", "4i", 0.1246, 0, 0.7183], ["Sr", "4i", 0.2189, 0, 0.2855], ["Sr", "4i", 0.4515, 0, 0.7078], ["Ni", "4i", 0.3324, 0, 0.9997], ["Ru", "2a", 0, 0, 0], ["O", "4e", 0.25, 0.25, 0], ["O", "4i", 0.0537, 0, 0.3189], ["O", "4i", 0.2818, 0, 0.6859], ["O", "4i", 0.3859, 0, 0.3141], ["O", "8j", 0.0815, 0.248, 0.9995]], "relaxed_in": "r²SCAN+U (U = 2.4 eV on Ni)", "starting_structure": "a guess, made by putting other elements into another crystal's structure, and relaxing or resizing it with learned potentials"}, "values": {"magnetic_order": "ferromagnetic", "kind_of_order_is_decided_in_this_method": false, "net_moment_μB_per_formula_unit": 4.0, "magnetisation_T": 0.17, "site_moments_μB": {"Ni": 1.07, "Ru": 1.31, "O1": -0.16, "O2": 0.09, "O3": -0.1, "O4": -0.09, "O5": 0.12}, "spin_polarisation_at_fermi_level_percent": 100, "whole_band_gap_of_the_insulating_spin_eV": 1.5, "list_of_orders": [{"order": "parallel spins", "energy_meV_per_magnetic_atom": 0}, {"order": "spins opposed in none of the Ni–Ni pairs at 3.84 Å, none of the Ni–Ru pairs at 3.87 Å and all of the Ni–Ni pairs at 6.78 Å", "energy_meV_per_magnetic_atom": 3.0}, {"order": "spins opposed in none of the Ni–Ni pairs at 3.84 Å, half of the Ni–Ru pairs at 3.87 Å and none of the Ni–Ni pairs at 6.78 Å", "energy_meV_per_magnetic_atom": 17.0}, {"order": "Ni opposed to Ru (spins opposed in none of the Ni–Ni pairs at 3.84 Å, all of the Ni–Ru pairs at 3.87 Å and none of the Ni–Ni pairs at 6.78 Å)", "energy_meV_per_magnetic_atom": 27}, {"order": "spins opposed in all of the Ni–Ni pairs at 3.84 Å, all of the Ni–Ru pairs at 3.87 Å and half of the Ni–Ni pairs at 6.78 Å (0.9 μB on Ni)", "energy_meV_per_magnetic_atom": 188}]}, "ground_state": {"method": "r²SCAN+U", "program": "dft", "energy_above_hull_meV_per_atom": 1}, "notes_on_the_results": {"notes": ["By their coarse meshes of k-points, the list's energies can be several meV off.", "The magnetic order is undecided, since the lowest states are too close to rank with confidence. One of them has opposed spins and no net moment, and the values are for another. The pairs that O bridges at over 140° are Ni–O–Ni at 3.84 Å (180°); and Ni–O–Ru at 3.87 Å (179°).", "This is the lowest state found from 16 collinear starts. The list's distances and energies, per Ni or Ru atom, are from rougher runs with fewer k-points, on the structure relaxed from parallel spins. With the full k-points, and relaxed only where that promised a gain, the best other state lies 3.2 meV per Ni or Ru atom higher. The list leaves out further states, from +25 up.", "The electrons with a U may settle in several states, and this is the lowest that a search found in this cell.", "It is a half-metal, with its gap in the minority spin.", "The crystal comes out as a metal with its U, which suits insulators: a U favours moments, and an order of charges or orbitals that would open a gap can be missed.", "The ground state leaves out spin–orbit coupling, which is strong on Ru, and can change or remove the moments, and with them the order and any gap."]}}